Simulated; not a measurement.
{"conductor": "Cu (fcc)", "grain_boundary": "asymmetric 52.2° boundary (3 -4 0)/(2 -11 10) (Σ75)", "guest": "O", "series": ["One O atom in each repeat of the asymmetric 52.2° boundary (3 -4 0)/(2 -11 10) (Σ75) of Cu (fcc)"], "method_of_the_energies": "Plane-wave PAW DFT in our DFT code, at 0 K, without vibrations or spin–orbit coupling. The periodic cell has 251 atoms, and two boundaries about 15 Å apart, which an inversion makes alike. r²SCAN relaxed its atoms (to 0.015 eV/Å, on a coarser mesh, and without the program's test for saddles) and its third vector. The energies are single points on a mesh of 20 k-points in the whole zone, in a single layer along the normal, with a Gaussian smearing of 0.15 eV extrapolated to none, and with the search for lower electronic states on. Those in PBEsol and RPBE are on r²SCAN's structures, scaled evenly to each method's own bulk volume. The plane waves fade out smoothly around 540 eV in r²SCAN, 510 eV in PBEsol and 510 eV in RPBE. The segregation energy is the cost of moving the guest to the boundary from the perfect crystal, so a negative one favours the boundary. In the perfect crystal the guest has the lowest of 3 forms that r²SCAN relaxed, in holes that a learned potential proposed or in an atom's place. That cell is fixed, and has 144 sites and 78 k-points. Any of the host's atoms that are gained or lost count at the bulk's energy. The clean boundary has the same cutoffs and k-points.", "method_of_the_resistance": "Landauer transmission at zero bias between two semi-infinite perfect crystals, from plane-wave PAW DFT in our DFT code, in r²SCAN, PBEsol and LAK (the meta-GGA of Lebeda, Aschebrock and Kümmel), all on one structure. The junction's potential comes from a slab of 379 atoms, with about 15 Å or more of each crystal, k-points that span 38 Å or more, a Gaussian smearing of 0.1 eV and no search for lower electronic states. Each crystal's potential comes from a bulk run of its own. The plane waves fade out smoothly around 540 eV in r²SCAN, 510 eV in PBEsol and 570 eV in LAK. The conductance per area, G, is averaged over the electrons' energies at 300 K, with the atoms at rest, and is summed over 62 inequivalent k-points in r²SCAN, on a fixed mesh of 12×10. With G₁ and G₂ the perfect crystals' ballistic conductances, the specific resistance is 1/G − (1/G₁ + 1/G₂)/2, a formula that takes the arriving electrons' directions to be randomised. 1 fΩ m² is 10⁻¹⁵ Ω m². The junction is one boundary of the periodic cell, cut midway to the next on each side, and not relaxed again. The program's second, refined self-consistent run was left out.", "structure_found_by": "The clean boundary is the lowest that r²SCAN relaxed after a search on learned potentials. The learned potential PET-MAD relaxed one O atom in each of 176 of the boundary's holes, which gave 96 unlike sites that lie within 4 Å of its plane and beside a disturbed atom. This series takes that potential's three lowest, and others spread evenly over its ranks. This one was number 69 from the lowest, and r²SCAN relaxed it, with no annealing. The guests repeat with the cell.", "tests": "For three lone O and C atoms at such boundaries in Ru and Cu, finer meshes at the boundary changed the segregation energy by at most 0.025 eV (2.5%). A finer sum over k-points, with 15 Å of each crystal in place of 11, changed the added resistance by at most 3% of itself. Thicker grains weren't tested with a guest. Without one, grains about 1.7 times as thick changed the resistance by 7% in MoSi2, by 4% in Cu and by under 2% in seven other conductors. On 15 ordered grain boundaries in 11 conductors, 25 Å of each crystal in the slab changed the resistance by at most 0.5%. As a second code, SIESTA with TBtrans repeated 21 of our smaller general boundaries and faults in PBEsol, on the same structures and by the same formula. Of those, 9 had guests, and all were drawn at random. Our DFT code's whole resistance differed from SIESTA's by a median 0.9%, and by at most 19%.", "lab_check": "We found no usable measurement of what a known amount of an impurity adds to a boundary's resistance. On elemental metals' clean boundaries this method missed its lab check, as in earlier studies, since real polycrystals resisted up to several times as much. These energies haven't been compared with measurements.", "geometry": {"chosen": "At random, from the boundaries with unlike planes on the two sides that fit a small periodic cell, are turned by over 15° and lie over 10° from a symmetric one, leaving out those near Σ3 to Σ11. It stands for a general boundary, but isn't a draw from a real film's.", "lower grain": {"plane": "(3 -4 0)", "along_x": "[4 3 1]"}, "upper grain": {"plane": "(2 -11 10)", "along_x": "[5 0 -1]"}, "disorientation_deg": 52.2, "that_smallest_equivalent_rotation's_axis_from_the_boundary's_normal_deg": 90, "sigma": 75, "largest_strain_of_either_grain_in_the_plane_percent": 0.0, "r²SCAN_lattice_constants_A": [3.576, 3.576, 3.576]}, "doubts": ["Some of these results are doubtful; see the notes after them."], "guests_per_nm2": 1.04, "segregation_energy_eV": {"r²SCAN": -0.56, "PBEsol": -0.56, "RPBE": -0.46}, "resistance": {"r²SCAN": {"specific_resistance_fOhm_m2": 0.339, "conductance_per_fOhm_m2": 0.8369, "perfect_crystal's_ballistic_conductance_per_fOhm_m2": 1.17, "percent_of_channels_reflected": 28.4, "percent_that_must_reflect_for_want_of_a_channel_at_the_same_wavevector_of_this_cell": 3.0, "change_in_the_resistance_on_every_other_k_point_percent": 0.9}, "PBEsol": {"specific_resistance_fOhm_m2": 0.335, "conductance_per_fOhm_m2": 0.8401, "perfect_crystal's_ballistic_conductance_per_fOhm_m2": 1.17, "percent_of_channels_reflected": 28.1, "percent_that_must_reflect_for_want_of_a_channel_at_the_same_wavevector_of_this_cell": 3.0, "change_in_the_resistance_on_every_other_k_point_percent": 0.8}, "LAK": {"specific_resistance_fOhm_m2": 0.347, "conductance_per_fOhm_m2": 0.8302, "perfect_crystal's_ballistic_conductance_per_fOhm_m2": 1.17, "percent_of_channels_reflected": 28.8, "percent_that_must_reflect_for_want_of_a_channel_at_the_same_wavevector_of_this_cell": 3.0, "change_in_the_resistance_on_every_other_k_point_percent": 0.6}}, "its_range_across_methods_as_percent_of_their_mean": 3.6, "resistivity_that_one_such_boundary_across_a_line_every_10_nm_would_add_uOhm_cm": {"r²SCAN": 3.39, "PBEsol": 3.35, "LAK": 3.47}, "the_clean_boundary": {"r²SCAN_energy_J_m2": 0.93, "specific_resistance_fOhm_m2": {"r²SCAN": 0.196, "PBEsol": 0.195, "LAK": 0.202}}, "added_resistance": {"fOhm_m2": {"r²SCAN": 0.143, "PBEsol": 0.14, "LAK": 0.145}, "as_percent_of_the_clean": {"r²SCAN": 73.0, "PBEsol": 71.6, "LAK": 72.0}, "agreement": "Every method has the resistance rise.", "fOhm_m2_on_every_other_k_point": {"r²SCAN": 0.143, "PBEsol": 0.14, "LAK": 0.146}}, "the_boundary": {"about": "In r²SCAN, against the perfect crystal with as many atoms. An atom is disturbed if its dozen or so nearest neighbours lie, as a root mean square, over 0.25 Å from their places on either side. Those counts, the distances and the holes are of the host's atoms alone. A guest's neighbours reach to 1.25 times its shortest bond to another element, allowing for the atoms' sizes.", "guests": [{"height_over_the_boundary's_plane_A": -1.3, "neighbours_A": [["Cu", 1.95], ["Cu", 2.02], ["Cu", 2.02], ["Cu", 2.05], ["Cu", 2.05], ["Cu", 2.14]], "Voronoi_volume_A3": 8.7, "Bader_charge_e": -1.13}], "the_guest_in_the_bulk": {"sort": "an added atom", "neighbours_A": [["Cu", 1.96], ["Cu", 1.96], ["Cu", 1.97], ["Cu", 1.97], ["Cu", 1.97], ["Cu", 1.97]], "Voronoi_volume_A3": 7.6, "Bader_charge_e": -1.17}, "farthest_that_a_host_atom_moved_A": 0.82, "with_the_guests": {"repeat's_area_A2": 95.9, "excess_volume_A3_per_A2": 0.31, "disturbed_atoms_per_nm2": 41.7, "thickness_of_their_layer_A": 7.1, "change_in_pairs_within_3.05_A_per_nm2": {"Cu–Cu": -20.9}, "shortest_distances_A": {"Cu–Cu": {"here": 2.33, "in_the_bulk": 2.53}}, "roomiest_hole's_distance_to_its_atoms_A": {"here": 2.11, "in_the_bulk": 1.79}}, "clean": {"repeat's_area_A2": 95.9, "excess_volume_A3_per_A2": 0.21, "disturbed_atoms_per_nm2": 38.6, "thickness_of_their_layer_A": 5.9, "change_in_pairs_within_3.05_A_per_nm2": {"Cu–Cu": -10.4}, "shortest_distances_A": {"Cu–Cu": {"here": 2.29, "in_the_bulk": 2.53}}, "roomiest_hole's_distance_to_its_atoms_A": {"here": 2.0, "in_the_bulk": 1.79}}}, "structure": {"repeat_in_the_plane_A": [[9.1162, 0.0, 0.0], [2.1037, 10.5187, 0.0]], "lower_crystal": {"fills_the_heights_below_A": -0.179, "vectors_A": [[0.7012, 3.5062, 0.0], [-8.415, 3.5062, 0.0], [-2.4544, 0.4909, 0.3576]], "atoms_A": [["Cu", 9.817, 3.506, 0.0]]}, "atoms_between_A": [["Cu", 1.401, 7.012, -0.003], ["Cu", 0.0, 0.0, 0.0], ["Cu", 0.702, 3.507, 0.003], ["Cu", 8.059, 7.5, 0.349], ["Cu", 7.362, 4.002, 0.355], ["Cu", 6.658, 0.489, 0.371], ["Cu", 5.605, 7.991, 0.712], ["Cu", 4.207, 0.984, 0.716], ["Cu", 4.912, 4.489, 0.732], ["Cu", 1.756, 1.476, 1.063], ["Cu", 3.151, 8.482, 1.064], ["Cu", 2.454, 4.979, 1.069], ["Cu", 9.119, 5.475, 1.428], ["Cu", 8.409, 1.965, 1.428], ["Cu", 9.808, 8.971, 1.428], ["Cu", 6.655, 5.963, 1.774], ["Cu", 5.961, 2.462, 1.789], ["Cu", 7.351, 9.456, 1.795], ["Cu", 4.904, 9.949, 2.128], ["Cu", 4.204, 6.445, 2.145], ["Cu", 3.518, 2.953, 2.159], ["Cu", 2.443, 10.446, 2.478], ["Cu", 1.049, 3.442, 2.498], ["Cu", 1.751, 6.943, 2.503], ["Cu", 7.72, 3.951, 2.84], ["Cu", 8.402, 7.427, 2.849], ["Cu", 6.994, 0.411, 2.872], ["Cu", 4.554, 0.915, 3.214], ["Cu", 5.946, 7.896, 3.229], ["Cu", 5.266, 4.435, 3.267], ["Cu", 2.101, 1.396, 3.544], ["Cu", 3.49, 8.406, 3.556], ["Cu", 2.797, 4.913, 3.565], ["Cu", 8.743, 1.882, 3.915], ["Cu", 10.146, 8.901, 3.921], ["Cu", 9.49, 5.434, 3.958], ["Cu", 6.299, 2.419, 4.264], ["Cu", 7.004, 5.905, 4.299], ["Cu", 7.679, 9.37, 4.309], ["Cu", 5.253, 9.847, 4.594], ["Cu", 4.528, 6.361, 4.657], ["Cu", 3.893, 2.887, 4.687], ["Cu", 2.767, 10.371, 4.948], ["Cu", 1.41, 3.333, 4.951], ["Cu", 2.117, 6.908, 5.055], ["Cu", 8.013, 3.897, 5.262], ["Cu", 8.726, 7.369, 5.338], ["Cu", 7.322, 0.349, 5.39], ["Cu", 4.912, 0.858, 5.679], ["Cu", 6.23, 7.728, 5.813], ["Cu", 5.689, 4.521, 5.974], ["Cu", 2.499, 1.266, 5.991], ["Cu", 3.105, 4.741, 6.017], ["Cu", 3.805, 8.388, 6.062], ["Cu", 10.39, 8.89, 6.432], ["Cu", 9.1, 1.741, 6.436], ["Cu", 6.679, 2.341, 6.683], ["Cu", 9.936, 5.726, 6.709], ["O", 9.402, 3.745, 6.719], ["Cu", 7.999, 9.246, 6.815], ["Cu", 5.639, 9.792, 7.024], ["Cu", 4.393, 6.354, 7.152], ["Cu", 4.306, 2.917, 7.362], ["Cu", 3.139, 10.268, 7.39], ["Cu", 7.76, 6.862, 7.559], ["Cu", 1.906, 2.909, 7.592], ["Cu", 7.892, 4.381, 7.783], ["Cu", 2.287, 7.48, 8.002], ["Cu", 7.812, 0.356, 8.042], ["Cu", 5.438, 0.743, 8.054], ["Cu", 2.585, 5.065, 8.365], ["Cu", 5.677, 7.94, 8.463], ["Cu", 3.006, 0.969, 8.525], ["Cu", 5.961, 5.434, 8.679], ["Cu", 9.19, 8.587, 8.859], ["Cu", 6.278, 2.975, 8.935], ["Cu", 9.496, 6.101, 9.141], ["Cu", 0.809, 1.206, 9.306], ["Cu", 3.611, 9.137, 9.429], ["Cu", 9.737, 3.678, 9.441], ["Cu", 3.939, 6.612, 9.654], ["Cu", 6.977, 9.64, 9.783], ["Cu", 4.219, 4.06, 9.793], ["Cu", 7.384, 7.113, 10.038], ["Cu", 4.612, 1.654, 10.085], ["Cu", 7.679, 4.625, 10.275], ["Cu", 10.516, 10.109, 10.35], ["Cu", 7.999, 2.102, 10.371], ["Cu", 1.793, 7.645, 10.498], ["Cu", 2.416, 2.614, 10.737], ["Cu", 2.12, 5.146, 10.761], ["Cu", 2.796, 0.146, 10.889], ["Cu", 5.306, 8.166, 11.0], ["Cu", 5.609, 5.65, 11.199], ["Cu", 6.342, 0.604, 11.384], ["Cu", 8.765, 8.655, 11.402], ["Cu", 5.974, 3.166, 11.409], ["Cu", 9.123, 6.163, 11.638], ["Cu", 9.446, 3.653, 11.841], ["Cu", 0.686, 1.144, 11.843], ["Cu", 3.173, 9.167, 11.941], ["Cu", 3.514, 6.684, 12.123], ["Cu", 3.84, 4.162, 12.275], ["Cu", 6.678, 9.697, 12.399], ["Cu", 4.186, 1.674, 12.435], ["Cu", 7.027, 7.19, 12.557], ["Cu", 7.363, 4.702, 12.772], ["Cu", 7.711, 2.171, 12.881], ["Cu", 10.182, 10.182, 12.894], ["Cu", 10.521, 7.703, 13.021], ["Cu", 1.746, 5.2, 13.224], ["Cu", 2.087, 2.689, 13.32], ["Cu", 2.446, 0.189, 13.409], ["Cu", 4.924, 8.217, 13.501], ["Cu", 5.254, 5.71, 13.68], ["Cu", 5.601, 3.21, 13.858], ["Cu", 5.963, 0.705, 13.898], ["Cu", 8.423, 8.728, 13.951], ["Cu", 8.771, 6.232, 14.143], ["Cu", 9.105, 3.721, 14.313], ["Cu", 0.352, 1.217, 14.375], ["Cu", 2.814, 9.237, 14.461], ["Cu", 3.155, 6.739, 14.599], ["Cu", 3.494, 4.228, 14.772], ["Cu", 3.843, 1.734, 14.902], ["Cu", 6.313, 9.757, 14.924], ["Cu", 6.668, 7.252, 15.054]], "upper_crystal": {"fills_the_heights_above_A": 15.153, "vectors_A": [[9.1162, 0.0, 0.0], [2.1037, 10.5187, 0.0], [0.3506, -2.5011, 0.1192]], "atoms_A": [["Cu", 6.66, 7.251, 15.093]]}}, "notes_on_the_results": {"doubts": ["The guest moved by 0.6 Å from the potential's site, and may now be at another of this series."]}, "run_times": ["relaxations of the guest in the boundary's holes, on the learned potential PET-MAD (251 atoms): 1,063 s on 32 vCPUs (AMD EPYC).", "r²SCAN relaxation of the boundary with its guest, in our DFT code (251 atoms): 19 s on one H200.", "r²SCAN single points of the grains' perfect crystals, in our DFT code, 2 runs (1 atoms): 8 to 14 s each on one H200.", "r²SCAN relaxation of the clean boundary, in our DFT code (249 atoms): 11 s on one H200.", "relaxations of the guest in the perfect crystal's holes, on the learned potential PET-MAD (145 atoms): 118 s on 16 vCPUs (AMD EPYC).", "r²SCAN relaxation of the guest in the perfect crystal, in our DFT code, 3 runs (144 to 145 atoms): 145 to 305 s each on 16 vCPUs (AMD EPYC).", "r²SCAN single point of the perfect supercell, in our DFT code (144 atoms): 45 s on 16 vCPUs (AMD EPYC).", "r²SCAN single point of the guest in the perfect crystal, in our DFT code (145 atoms): 108 s on one H200.", "r²SCAN single point of the perfect supercell, in our DFT code (144 atoms): 127 s on one H200.", "PBEsol relaxation of the bulk, in our DFT code (1 atoms): 6 s on 16 vCPUs (AMD EPYC).", "PBEsol single point of the guest in the perfect crystal, in our DFT code (145 atoms): 56 s on one H200.", "PBEsol single point of the perfect supercell, in our DFT code (144 atoms): 35 s on one H200.", "RPBE relaxation of the bulk, in our DFT code (1 atoms): 6 s on 16 vCPUs (AMD EPYC).", "RPBE single point of the guest in the perfect crystal, in our DFT code (145 atoms): 69 s on one H200.", "RPBE single point of the perfect supercell, in our DFT code (144 atoms): 41 s on one H200.", "r²SCAN single point of the bicrystal with its guests, in our DFT code (251 atoms): 122 s on one H200.", "PBEsol single point of the bicrystal with its guests, in our DFT code (251 atoms): 78 s on one H200.", "PBEsol single points of the grains' perfect crystals, in our DFT code (1 atoms): 14 s on one H200.", "RPBE single point of the bicrystal with its guests, in our DFT code (251 atoms): 46 s on one H200.", "RPBE single points of the grains' perfect crystals, in our DFT code (1 atoms): 12 s on one H200.", "r²SCAN single point of the bicrystal, in our DFT code (249 atoms): 128 s on one H200.", "PBEsol single point of the bicrystal, in our DFT code (249 atoms): 43 s on one H200.", "RPBE single point of the bicrystal, in our DFT code (249 atoms): 45 s on one H200.", "r²SCAN transmission in our DFT code, 2 runs (378 to 379 atoms): 236 to 255 s each on one H200.", "PBEsol transmission in our DFT code, 2 runs (378 to 379 atoms): 213 to 226 s each on one H200.", "LAK transmission in our DFT code, 2 runs (378 to 379 atoms): 261 to 264 s each on one H200.", "r²SCAN relaxation of the boundary with its guests taken out again, in our DFT code (249 atoms): 19 s on one H200."]}